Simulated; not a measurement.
{"formula": "K2NaInP2", "space_group": "Ibam", "property": "Seebeck coefficient against doping and temperature", "of": {"carriers": "holes"}, "method": {"name": "Boltzmann equation at a constant relaxation time, on r²SCAN's bands with spin–orbit coupling and without rVV10", "program": "The DFT code and BoltzTraP2 26.3.1", "known_error": "In our only tests with gaps over 1 eV in r²SCAN, on three oxides and TiCoSb, whose gaps reach 2.2 eV, it fell short of all 14 measured coefficients, typically by a third."}, "notes": ["BoltzTraP2 interpolated the bands from 154 k-points that symmetry leaves distinct, and misses further points near the edges by about 1 meV.", "Each mass is that of one parabolic band with as many holes and the same conductivity or Seebeck coefficient.", "While one sign of carrier conducts, the coefficient depends on how the relaxation time changes with energy, and not on its length. The second set of values has scattering in proportion to the density of states, which in doped crystals missed measurements by more, nearly always falling short, and sometimes had the wrong sign.", "Doping only moves the Fermi level in the static crystal's bands, which is crude at 10²¹ per cm³. Phonon drag and polarons are left out, and whether the crystal can be so doped or so heated isn't calculated.", "The remaining notes are on the crystal's structure and ground state.", "The gap in r²SCAN+rVV10 is typically 20 to 30% too narrow, by our tests."], "caution": "Some of these results are doubtful; see the notes after them.", "values": {"net_doping_per_cm3": [1e+18, 1e+19, 1e+20, 1e+21], "seebeck_coefficient_microvolt_per_K": {"300 K": [593, 395, 201, 66], "600 K": [695, 497, 302, 137], "900 K": [762, 564, 368, 186]}, "seebeck_coefficient_with_scattering_by_density_of_states_microvolt_per_K": {"300 K": [556, 358, 164, -13], "600 K": [633, 435, 237, 54], "900 K": [685, 495, 297, 112]}, "seebeck_coefficient_by_axis_microvolt_per_K": {"a": {"300 K": [583, 385, 189, 38], "600 K": [673, 475, 280, 114], "900 K": [743, 544, 348, 169]}, "b": {"300 K": [663, 467, 288, 208], "600 K": [841, 643, 446, 248], "900 K": [858, 661, 462, 259]}, "c": {"300 K": [614, 416, 225, 93], "600 K": [722, 524, 329, 155], "900 K": [779, 581, 384, 195]}}, "conductivity_over_relaxation_time_1e18_per_ohm_m_s": {"300 K": [0.02, 0.2, 1.9, 11], "600 K": [0.012, 0.12, 1.2, 8.7], "900 K": [0.0085, 0.084, 0.83, 6.9]}, "conductivity_over_relaxation_time_by_axis_1e18_per_ohm_m_s": {"a": {"300 K": [0.041, 0.41, 3.8, 18], "600 K": [0.023, 0.23, 2.1, 14], "900 K": [0.014, 0.14, 1.4, 11]}, "b": {"300 K": [0.00051, 0.0051, 0.052, 0.91], "600 K": [0.00092, 0.0092, 0.094, 1.2], "900 K": [0.0011, 0.011, 0.11, 1.2]}, "c": {"300 K": [0.017, 0.17, 1.7, 14], "600 K": [0.014, 0.14, 1.3, 11], "900 K": [0.01, 0.1, 1.0, 9.0]}}, "undoped_seebeck_coefficient_microvolt_per_K": {"900 K": -780}, "undoped_seebeck_coefficient_with_scattering_by_density_of_states_microvolt_per_K": {"900 K": -886}, "undoped_seebeck_coefficient_by_axis_microvolt_per_K": {"a": {"900 K": -629}, "b": {"900 K": -958}, "c": {"900 K": -793}}, "undoped_conductivity_over_relaxation_time_1e18_per_ohm_m_s": {"900 K": 0.0003}, "undoped_conductivity_over_relaxation_time_by_axis_1e18_per_ohm_m_s": {"a": {"900 K": 0.00031}, "b": {"900 K": 0.00024}, "c": {"900 K": 0.00034}}, "undoped_carriers_of_each_sign_per_cm3": {"900 K": 3900000000000000.0}, "fermi_level_below_the_valence_band_top_eV": {"300 K": [-0.12, -0.06, 0.0, 0.12], "600 K": [-0.31, -0.19, -0.07, 0.08], "900 K": [-0.53, -0.35, -0.17, 0.03]}, "conductivity_mass_in_electron_masses": {"300 K": [1.4, 1.4, 1.5, 2.5], "600 K": [2.3, 2.3, 2.4, 3.2], "900 K": [3.3, 3.3, 3.4, 4.1]}, "seebeck_mass_in_electron_masses": {"300 K": [2.2, 2.2, 2.1, 2.3], "600 K": [2.4, 2.4, 2.4, 2.7], "900 K": [2.7, 2.7, 2.7, 2.8]}, "highest_power_factor_over_relaxation_time_1e10_W_per_m_K2_s": {"300 K": 7.7, "600 K": 17, "900 K": 24}, "doping_at_that_power_factor_per_cm3": {"300 K": 1e+20, "600 K": 7e+20, "900 K": 1e+21}, "seebeck_coefficient_at_that_power_factor_microvolt_per_K": {"300 K": 171, "600 K": 157, "900 K": 186}, "gap_of_these_bands_eV": 1.65}, "structure": {"cell": {"a": 6.591, "b": 14.84, "c": 6.591}, "sites": [["K", "8j", 0.2369, 0.1765, 0], ["Na", "4a", 0, 0, 0.25], ["In", "4b", 0.5, 0, 0.25], ["P", "8j", 0.2167, 0.4004, 0]], "relaxed_in": "r²SCAN+rVV10", "starting_structure": "a measured one from the Crystallography Open Database"}, "ground_state": {"method": "r²SCAN+rVV10", "program": "dft", "energy_above_hull_meV_per_atom": 0, "magnetic_order": "none"}, "notes_on_the_results": {"notes": ["The bands have a gap of 1.65 eV, against a gap of 1.65 eV without spin–orbit coupling.", "Within 0.3 eV of their top, the valence bands have maxima at the zone-boundary point k = (0, 1, 0) (one valley), at a point near k = (0.3, 0, 0) (2 valleys, 0.13 eV lower), at the zone-boundary point k = (0, 1, 0) (one valley, 0.14 eV lower), at a point near k = (0, 0.02, 0.25) (2 valleys, 0.16 eV lower) and further off at other points. Here k is in the reciprocal axes of the conventional cell. Valleys with a barrier of under 15 meV between them count as one.", "The undoped values hang on the gap, and the coefficient above all on the assumption that electrons and holes have the same relaxation time. At 900 K they hold only for a perfect crystal, since a real one's defects can outnumber so few carriers. At 900 K the coefficient can be tens of μV/K off, since the sums count no state over 18 kT from the Fermi level. At 300 and 600 K the gap is too wide for the sums to give them.", "The values without an axis are for grains of all orientations side by side. It can conduct under 5% as well along b as it does at best, so the coefficient there is of little use.", "The highest power factor is sought among the dopings of 10¹⁷ to 10²¹ per cm³ that give the coefficient the carriers' own sign, and leave the Fermi level within 0.5 eV of the gap. At 900 K it is still rising at one of those limits."]}, "run_times": {"this_property": ["r²SCAN single point, 2 runs (12 atoms): 7 s (32 k-points) and 11 s (128 k-points) on 4 vCPUs (AMD EPYC).", "r²SCAN single point with band energies (12 atoms, 32 k-points, bands at 60 k-points): 9 s on 16 vCPUs (AMD EPYC).", "r²SCAN single point with band energies (12 atoms, 32 k-points, bands at 8 k-points): 8 s on 4 vCPUs (AMD EPYC).", "r²SCAN+SOC single point with band energies, 3 runs (12 atoms, 32 k-points): from 16 s (bands at 30 k-points) to 31 s (bands at 101 k-points) on 16 vCPUs (Intel Xeon), summing to 70 s.", "BoltzTraP2, band interpolation and Boltzmann transport (12 atoms, 10 bands, 154 irreducible k-points): 3 s on 4 vCPUs (AMD EPYC).", "BoltzTraP2, band interpolation and search for valleys (12 atoms, 10 bands, 154 irreducible k-points): 2 s on 4 vCPUs (AMD EPYC).", "Together these used 23 vCPU-minutes."]}}